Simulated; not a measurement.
{"formula": "BaAg2SiTe4", "space_group": "I222", "property": "relaxed structure and formation energy", "method": {"name": "r²SCAN+rVV10", "program": "dft", "known_error": "On compounds with a large volume per atom in our tests, it missed measured formation enthalpies by 0.06 eV per atom and volumes by 1.7% on average. Its competing phases and elements may have used any of our builds. Put on one zero, their energies agreed within 0.13 meV per atom in nine of ten, but about one magnetic run in fifty ended in another state."}, "notes": ["A learned potential took the relaxation's first steps, and DFT finished it. No distortion of lower symmetry was looked for, except any that an order of spins or orbitals brings, so the crystal may be unstable against one.", "The values with spin–orbit coupling rest on a further run, with no atom moved. All the others leave it out.", "The hull is built from a list of measured and predicted phases of these elements, in the same method. Most of those were relaxed by a learned potential and then loosely by DFT, which in a few left the potential's cell as it was.", "In our tests the cohesive energies of 22 transition metals missed by 0.4 eV per atom on average, and a compound carries its elements' errors in proportion.", "Our list of phases has no other structure of this formula, so none was compared.", "r²SCAN+rVV10 puts Cu's and Ag's filled d levels too high, so such a compound's gap is typically 0.6 to 1.1 eV too narrow, and can close."], "caution": "Some of these results are doubtful; see the notes after them.", "values": {"formation_energy_eV_per_atom": -0.614, "energy_above_hull_meV_per_atom": 13, "cohesive_energy_eV_per_atom": 3.54, "band_gap_eV": 0.0, "states_at_fermi_level_per_eV_per_atom": 0.019, "unenhanced_sommerfeld_coefficient_mJ_per_K2_per_mol_of_atoms": 0.05, "density_g_per_cm3": 5.88, "volume_Å3_per_atom": 31.46, "magnetic_order": "none", "formation_energy_with_spin_orbit_eV_per_atom": -0.606, "band_gap_with_spin_orbit_eV": 0.0, "states_at_fermi_level_with_spin_orbit_per_eV_per_atom": 0.016, "dimensions_of_bonding": 3, "is_polar": false, "nearest_neighbours_Å": {"Si–Te": 2.52, "Ag–Te": 2.74, "Ba–Te": 3.59}, "neighbours": {"Ag": "4 Te (2 at 2.74 and 2 at 3.12 Å) and 1 Ag at 3.03 Å [AgTe₄, with angles of 89, 92, 126 and 176°]", "Ba": "8 Te (4 at 3.59 and 4 at 3.60 Å) [BaTe₈ triangular dodecahedron]", "Si": "4 Te at 2.52 Å [SiTe₄ tetrahedron]", "Te": "1 Si at 2.52 Å, 2 Ag at 2.74 and 3.12 Å and 2 Ba at 3.59 and 3.60 Å"}, "lowest_mixture_of_other_formulas": [{"formula": "Ba4Ag4Si2Te9", "space_group": "Pbam", "share_of_atoms": 0.594, "formation_energy_eV_per_atom": -1.002, "structure_is_from": "OQMD"}, {"formula": "Ag8SiTe6", "space_group": "Pmn2_1", "share_of_atoms": 0.234, "formation_energy_eV_per_atom": -0.085, "structure_is_from": "Alexandria"}, {"formula": "SiTe2", "space_group": "P2_1/c", "share_of_atoms": 0.141, "formation_energy_eV_per_atom": -0.082, "structure_is_by_analogy": true}, {"formula": "Te", "share_of_atoms": 0.031}], "energy_above_that_mixture_meV_per_atom": 13}, "structure": {"cell": {"a": 7.485, "b": 7.745, "c": 8.685}, "sites": [["Ag", "4i", 0, 0, 0.3258], ["Ba", "2b", 0.5, 0, 0], ["Si", "2d", 0, 0.5, 0], ["Te", "8k", 0.1942, 0.3069, 0.8372]], "relaxed_in": "r²SCAN+rVV10", "before_relaxation": {"source": "a calculated one, made by putting other elements into a structure from the Materials Project or the Crystallography Open Database and relaxing it with the learned potential PET-OMat", "space_group": "I222", "cell": {"a": 7.548, "b": 7.807, "c": 8.972}, "sites": [["Ag", "4i", 0, 0, 0.3296], ["Ba", "2b", 0.5, 0, 0], ["Si", "2d", 0, 0.5, 0], ["Te", "8k", 0.194, 0.3104, 0.8363]]}}, "notes_on_the_results": {"notes": ["The states at the Fermi level are averaged over about 0.1 eV. The mesh of k-points doesn't resolve so few, so they and the Sommerfeld coefficient are only rough.", "Through its 4 Te, Ag shares edges with 4 Ba, and corners with 4 Ag (Ag–Te–Ag 142°) and 4 Si. Through its 8 Te, Ba shares edges with 8 Ag and 2 Si, and corners with 8 Ba and 4 Si. Through its 4 Te, Si shares edges with 2 Ba, and corners with 8 Ag and 4 Ba.", "The formation energy is relative to fcc Ag, bcc Ba, diamond Si and trigonal Te.", "The relaxed crystal is itself among the listed phases, one from OQMD.", "No moments survive from a start with parallel spins.", "Any gap is under 0.05 eV, as the valence and conduction bands touch or nearly do.", "With spin–orbit coupling any gap is at most 0.02 eV."]}, "run_times": {"relaxation_and_ground_state": ["r²SCAN+rVV10 single point, 5 runs (8 atoms): from 10 s (4×4×4 k-mesh, light settings) to 20 s (192 k-points) on 4 vCPUs, summing to 74 s.", "r²SCAN+rVV10 relaxation (8 atoms, 72 k-points, 5 steps): 27 s on 4 vCPUs (Intel Xeon Platinum 8488C).", "r²SCAN+rVV10 single point with band energies, 6 runs (8 atoms, 96 k-points): from 8 s (bands at 4 k-points) to 1.7 min (bands at 477 k-points) on 4 vCPUs, summing to 4.7 min.", "r²SCAN+rVV10 single point with density of states (8 atoms, 96 k-points, 768-point k-mesh for the density of states): 49 s on 4 vCPUs (AMD EPYC 9R45).", "r²SCAN+rVV10+SOC single point with density of states (8 atoms, 96 k-points, 768-point k-mesh for the density of states): 1.7 min on 16 vCPUs (AMD EPYC).", "r²SCAN+rVV10+SOC single point with band energies (8 atoms, 96 k-points, bands at 13 k-points): 2.2 min on 4 vCPUs (AMD EPYC 7R13).", "r²SCAN+rVV10+SOC single point with band energies (8 atoms, 96 k-points, with a search for the band edges over many further k-points): 60 s on 16 vCPUs (AMD EPYC).", "Together these used 81 vCPU-minutes."]}}